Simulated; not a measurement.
{"series": "on α-cristobalite SiO₂(101) with 4.9 single silanols per nm²: first M(NMe₂)₄ binds at O–H and loses NMe₂ as HNMe₂; and in this step H₂O replaces the grafted group's NMe₂ with OH, releasing HNMe₂, helped by one H₂O from the gas, which passes the proton on", "what_changes": "the central atom M", "about": "These values are gathered from the members' own records, and the series may have further members that aren't given here. A pair of members is compared in the methods that have both. The methods disagree on it if two put it in opposite orders, each by more than any stated margin, and it's otherwise too close to tell if one is within that margin. Signs are counted likewise. A percentage is null where the mean size is within the margin. Agreement between methods doesn't show that they're right.", "quantities": [{"quantity": "the barrier from the lowest earlier minimum on the surface to the saddle, in eV", "methods_and_checks": [{"for": ["Sn", "V"], "about": "Plane-wave PAW DFT on slabs in the DFT code, with no zero-point terms. A learned potential proposed the structures, r²SCAN+rVV10 converged them, and any other method is a single point on those. This sort of step missed our check against measurements. Against 4 measured apparent activation energies, of silanes with silica's OH and of water with Al–CH₃, with zero-point terms added, r²SCAN+rVV10 was off by 0.27 eV on average (31% of their mean size), and too low in 2. On the same structures the error was 0.26 eV (30%) in HSE06-D3(BJ), 0.28 eV (33%) in rev-vdW-DF2, 0.48 eV (56%) in RPBE. Of 5 differences over 0.3 eV between those cases, r²SCAN+rVV10 had the right sign in 3, and was off by 0.45 eV (55%) on average. One reference was measured in supercritical CO₂, and one is our slope through two measured rates. No barrier of a metal precursor, or on a nitride, was checked. As a rough test of energies, one molecule's ligand exchanges in r²SCAN+rVV10 released this share of a whole cycle's measured heat, which includes the film's condensation: 72% for Al₂O₃. RPBE has no dispersion term, so can put a state that dispersion binds, as it does a large adsorbed molecule, far too high. The methods' agreement is therefore also counted without it. A value “on a cluster” is a hybrid's on the slab, corrected to the named method on a cluster that is cut from it, and so isn't independent of that hybrid's."}, {"for": ["Zr"], "about": "Plane-wave PAW DFT on slabs in the DFT code, with no zero-point terms. A learned potential proposed the structures, r²SCAN+rVV10 converged them, and any other method is a single point on those. This sort of step missed our check against measurements. Against 4 measured apparent activation energies, of silanes with silica's OH and of water with Al–CH₃, with zero-point terms added, r²SCAN+rVV10 was off by 0.27 eV on average (31% of their mean size), and too low in 2. On the same structures the error was 0.26 eV (30%) in HSE06-D3(BJ), 0.28 eV (33%) in rev-vdW-DF2, 0.48 eV (56%) in RPBE. Of 5 differences over 0.3 eV between those cases, r²SCAN+rVV10 had the right sign in 3, and was off by 0.45 eV (55%) on average. One reference was measured in supercritical CO₂, and one is our slope through two measured rates. No barrier of a metal precursor, or on a nitride, was checked. As a rough test of energies, one molecule's ligand exchanges in r²SCAN+rVV10 released this share of a whole cycle's measured heat, which includes the film's condensation: 72% for Al₂O₃. RPBE has no dispersion term, so can put a state that dispersion binds, as it does a large adsorbed molecule, far too high. The methods' agreement is therefore also counted without it."}], "members": [{"member": "Sn", "r²SCAN+rVV10": 0.11, "CCSD(T) on a cluster": 0.36, "HSE06-D3(BJ)": 0.34, "rev-vdW-DF2": 0.19, "RPBE": 0.65, "ωB97M-V": 0.3}, {"member": "V", "note": "Its value was withheld."}, {"member": "Zr", "note": "Its own record lists a doubt. It counts from a metastable form of the surface, which other members may not.", "r²SCAN+rVV10": 0.21, "HSE06-D3(BJ)": 0.26, "rev-vdW-DF2": 0.2, "RPBE": 0.3, "ωB97M-V": 0.36}], "agreement": {"margin": 0.03, "all methods but CCSD(T) on a cluster and RPBE": {"on_each_member's_sign": {"agree": 2, "disagree": 0}, "on_each_pair's_order": {"agree": 0, "disagree": 1}}, "all methods": {"on_each_member's_sign": {"agree": 2, "disagree": 0}, "on_each_pair's_order": {"agree": 0, "disagree": 1}}, "HSE06-D3(BJ) against r²SCAN+rVV10": {"on_each_member's_sign": {"agree": 2, "disagree": 0}, "on_each_pair's_order": {"agree": 0, "disagree": 1}, "mean_difference": 0.14, "mean_absolute_difference_as_percent_of_the_mean_size": 87.5, "mean_absolute_difference_in_changes_between_members_as_percent_of_their_mean_size": 180.0}, "rev-vdW-DF2 against r²SCAN+rVV10": {"on_each_member's_sign": {"agree": 2, "disagree": 0}, "on_each_pair's_order": {"agree": 0, "disagree": 0, "too_close_to_tell": 1}, "mean_difference": 0.035, "mean_absolute_difference_as_percent_of_the_mean_size": 28.1, "mean_absolute_difference_in_changes_between_members_as_percent_of_their_mean_size": 90.0}, "ωB97M-V against r²SCAN+rVV10": {"on_each_member's_sign": {"agree": 2, "disagree": 0}, "on_each_pair's_order": {"agree": 1, "disagree": 0}, "mean_difference": 0.17, "mean_absolute_difference_as_percent_of_the_mean_size": 106.2, "mean_absolute_difference_in_changes_between_members_as_percent_of_their_mean_size": 40.0}, "RPBE against r²SCAN+rVV10": {"on_each_member's_sign": {"agree": 2, "disagree": 0}, "on_each_pair's_order": {"agree": 0, "disagree": 1}, "mean_difference": 0.315, "mean_absolute_difference_as_percent_of_the_mean_size": 196.9, "mean_absolute_difference_in_changes_between_members_as_percent_of_their_mean_size": 450.0}}}, {"quantity": "the largest rise on the whole way from the reactants to the products, any desorption included, in eV", "methods_and_checks": [{"for": ["Sn", "V"], "about": "Plane-wave PAW DFT on slabs in the DFT code, with no zero-point terms. A learned potential proposed the structures, r²SCAN+rVV10 converged them, and any other method is a single point on those. This sort of step missed our check against measurements. Against 4 measured apparent activation energies, of silanes with silica's OH and of water with Al–CH₃, with zero-point terms added, r²SCAN+rVV10 was off by 0.27 eV on average (31% of their mean size), and too low in 2. On the same structures the error was 0.26 eV (30%) in HSE06-D3(BJ), 0.28 eV (33%) in rev-vdW-DF2, 0.48 eV (56%) in RPBE. Of 5 differences over 0.3 eV between those cases, r²SCAN+rVV10 had the right sign in 3, and was off by 0.45 eV (55%) on average. One reference was measured in supercritical CO₂, and one is our slope through two measured rates. No barrier of a metal precursor, or on a nitride, was checked. As a rough test of energies, one molecule's ligand exchanges in r²SCAN+rVV10 released this share of a whole cycle's measured heat, which includes the film's condensation: 72% for Al₂O₃. RPBE has no dispersion term, so can put a state that dispersion binds, as it does a large adsorbed molecule, far too high. The methods' agreement is therefore also counted without it. A value “on a cluster” is a hybrid's on the slab, corrected to the named method on a cluster that is cut from it, and so isn't independent of that hybrid's."}, {"for": ["Zr"], "about": "Plane-wave PAW DFT on slabs in the DFT code, with no zero-point terms. A learned potential proposed the structures, r²SCAN+rVV10 converged them, and any other method is a single point on those. This sort of step missed our check against measurements. Against 4 measured apparent activation energies, of silanes with silica's OH and of water with Al–CH₃, with zero-point terms added, r²SCAN+rVV10 was off by 0.27 eV on average (31% of their mean size), and too low in 2. On the same structures the error was 0.26 eV (30%) in HSE06-D3(BJ), 0.28 eV (33%) in rev-vdW-DF2, 0.48 eV (56%) in RPBE. Of 5 differences over 0.3 eV between those cases, r²SCAN+rVV10 had the right sign in 3, and was off by 0.45 eV (55%) on average. One reference was measured in supercritical CO₂, and one is our slope through two measured rates. No barrier of a metal precursor, or on a nitride, was checked. As a rough test of energies, one molecule's ligand exchanges in r²SCAN+rVV10 released this share of a whole cycle's measured heat, which includes the film's condensation: 72% for Al₂O₃. RPBE has no dispersion term, so can put a state that dispersion binds, as it does a large adsorbed molecule, far too high. The methods' agreement is therefore also counted without it."}], "members": [{"member": "Sn", "r²SCAN+rVV10": 1.49, "CCSD(T) on a cluster": 1.39, "HSE06-D3(BJ)": 1.29, "rev-vdW-DF2": 1.3, "RPBE": 0.65, "ωB97M-V": 1.39}, {"member": "V", "note": "Its value was withheld."}, {"member": "Zr", "note": "Its own record lists a doubt. It counts from a metastable form of the surface, which other members may not.", "r²SCAN+rVV10": 1.16, "HSE06-D3(BJ)": 0.96, "rev-vdW-DF2": 0.93, "RPBE": 0.3, "ωB97M-V": 1.11}], "agreement": {"margin": 0.03, "all methods but CCSD(T) on a cluster and RPBE": {"on_each_member's_sign": {"agree": 2, "disagree": 0}, "on_each_pair's_order": {"agree": 1, "disagree": 0}}, "all methods": {"on_each_member's_sign": {"agree": 2, "disagree": 0}, "on_each_pair's_order": {"agree": 1, "disagree": 0}}, "HSE06-D3(BJ) against r²SCAN+rVV10": {"on_each_member's_sign": {"agree": 2, "disagree": 0}, "on_each_pair's_order": {"agree": 1, "disagree": 0}, "mean_difference": -0.2, "mean_absolute_difference_as_percent_of_the_mean_size": 15.1, "mean_absolute_difference_in_changes_between_members_as_percent_of_their_mean_size": 0.0}, "rev-vdW-DF2 against r²SCAN+rVV10": {"on_each_member's_sign": {"agree": 2, "disagree": 0}, "on_each_pair's_order": {"agree": 1, "disagree": 0}, "mean_difference": -0.21, "mean_absolute_difference_as_percent_of_the_mean_size": 15.8, "mean_absolute_difference_in_changes_between_members_as_percent_of_their_mean_size": 12.1}, "ωB97M-V against r²SCAN+rVV10": {"on_each_member's_sign": {"agree": 2, "disagree": 0}, "on_each_pair's_order": {"agree": 1, "disagree": 0}, "mean_difference": -0.075, "mean_absolute_difference_as_percent_of_the_mean_size": 5.7, "mean_absolute_difference_in_changes_between_members_as_percent_of_their_mean_size": 15.2}, "RPBE against r²SCAN+rVV10": {"on_each_member's_sign": {"agree": 2, "disagree": 0}, "on_each_pair's_order": {"agree": 1, "disagree": 0}, "mean_difference": -0.85, "mean_absolute_difference_as_percent_of_the_mean_size": 64.2, "mean_absolute_difference_in_changes_between_members_as_percent_of_their_mean_size": 6.1}}}, {"quantity": "the saddle's energy from the gas, in eV", "methods_and_checks": [{"for": ["Sn", "V"], "about": "Plane-wave PAW DFT on slabs in the DFT code, with no zero-point terms. A learned potential proposed the structures, r²SCAN+rVV10 converged them, and any other method is a single point on those. This sort of step missed our check against measurements. Against 4 measured apparent activation energies, of silanes with silica's OH and of water with Al–CH₃, with zero-point terms added, r²SCAN+rVV10 was off by 0.27 eV on average (31% of their mean size), and too low in 2. On the same structures the error was 0.26 eV (30%) in HSE06-D3(BJ), 0.28 eV (33%) in rev-vdW-DF2, 0.48 eV (56%) in RPBE. Of 5 differences over 0.3 eV between those cases, r²SCAN+rVV10 had the right sign in 3, and was off by 0.45 eV (55%) on average. One reference was measured in supercritical CO₂, and one is our slope through two measured rates. No barrier of a metal precursor, or on a nitride, was checked. As a rough test of energies, one molecule's ligand exchanges in r²SCAN+rVV10 released this share of a whole cycle's measured heat, which includes the film's condensation: 72% for Al₂O₃. RPBE has no dispersion term, so can put a state that dispersion binds, as it does a large adsorbed molecule, far too high. The methods' agreement is therefore also counted without it. A value “on a cluster” is a hybrid's on the slab, corrected to the named method on a cluster that is cut from it, and so isn't independent of that hybrid's."}, {"for": ["Zr"], "about": "Plane-wave PAW DFT on slabs in the DFT code, with no zero-point terms. A learned potential proposed the structures, r²SCAN+rVV10 converged them, and any other method is a single point on those. This sort of step missed our check against measurements. Against 4 measured apparent activation energies, of silanes with silica's OH and of water with Al–CH₃, with zero-point terms added, r²SCAN+rVV10 was off by 0.27 eV on average (31% of their mean size), and too low in 2. On the same structures the error was 0.26 eV (30%) in HSE06-D3(BJ), 0.28 eV (33%) in rev-vdW-DF2, 0.48 eV (56%) in RPBE. Of 5 differences over 0.3 eV between those cases, r²SCAN+rVV10 had the right sign in 3, and was off by 0.45 eV (55%) on average. One reference was measured in supercritical CO₂, and one is our slope through two measured rates. No barrier of a metal precursor, or on a nitride, was checked. As a rough test of energies, one molecule's ligand exchanges in r²SCAN+rVV10 released this share of a whole cycle's measured heat, which includes the film's condensation: 72% for Al₂O₃. RPBE has no dispersion term, so can put a state that dispersion binds, as it does a large adsorbed molecule, far too high. The methods' agreement is therefore also counted without it."}], "members": [{"member": "Sn", "r²SCAN+rVV10": -1.14, "CCSD(T) on a cluster": -0.78, "HSE06-D3(BJ)": -0.86, "rev-vdW-DF2": -0.99, "RPBE": 0.04, "ωB97M-V": -0.83}, {"member": "V", "note": "Its own record lists a doubt. Its path was built on a form of the surface that lies above the prepared one, by 0.26 eV in r²SCAN+rVV10.", "r²SCAN+rVV10": -0.42, "CCSD(T) on a cluster": -0.1, "HSE06-D3(BJ)": -0.06, "rev-vdW-DF2": -0.18, "RPBE": 0.97, "ωB97M-V": -0.14}, {"member": "Zr", "note": "Its own record lists a doubt. It counts from a metastable form of the surface, which other members may not.", "r²SCAN+rVV10": -1.15, "HSE06-D3(BJ)": -0.87, "rev-vdW-DF2": -0.92, "RPBE": 0.16, "ωB97M-V": -0.96}], "agreement": {"margin": 0.03, "all methods but CCSD(T) on a cluster and RPBE": {"on_each_member's_sign": {"agree": 3, "disagree": 0}, "on_each_pair's_order": {"agree": 2, "disagree": 1}}, "all methods": {"on_each_member's_sign": {"agree": 0, "disagree": 3}, "on_each_pair's_order": {"agree": 2, "disagree": 1}}, "HSE06-D3(BJ) against r²SCAN+rVV10": {"on_each_member's_sign": {"agree": 3, "disagree": 0}, "on_each_pair's_order": {"agree": 2, "disagree": 0, "too_close_to_tell": 1}, "mean_difference": 0.307, "mean_absolute_difference_as_percent_of_the_mean_size": 33.9, "mean_absolute_difference_in_changes_between_members_as_percent_of_their_mean_size": 11.0}, "rev-vdW-DF2 against r²SCAN+rVV10": {"on_each_member's_sign": {"agree": 3, "disagree": 0}, "on_each_pair's_order": {"agree": 2, "disagree": 0, "too_close_to_tell": 1}, "mean_difference": 0.207, "mean_absolute_difference_as_percent_of_the_mean_size": 22.9, "mean_absolute_difference_in_changes_between_members_as_percent_of_their_mean_size": 12.3}, "ωB97M-V against r²SCAN+rVV10": {"on_each_member's_sign": {"agree": 3, "disagree": 0}, "on_each_pair's_order": {"agree": 2, "disagree": 0, "too_close_to_tell": 1}, "mean_difference": 0.26, "mean_absolute_difference_as_percent_of_the_mean_size": 28.8, "mean_absolute_difference_in_changes_between_members_as_percent_of_their_mean_size": 16.4}, "RPBE against r²SCAN+rVV10": {"on_each_member's_sign": {"agree": 0, "disagree": 3}, "on_each_pair's_order": {"agree": 2, "disagree": 0, "too_close_to_tell": 1}, "mean_difference": 1.29, "mean_absolute_difference_as_percent_of_the_mean_size": 143.2, "mean_absolute_difference_in_changes_between_members_as_percent_of_their_mean_size": 28.8}, "CCSD(T) on a cluster against r²SCAN+rVV10": {"on_each_member's_sign": {"agree": 2, "disagree": 0}, "on_each_pair's_order": {"agree": 1, "disagree": 0}, "mean_difference": 0.34, "mean_absolute_difference_as_percent_of_the_mean_size": 43.6, "mean_absolute_difference_in_changes_between_members_as_percent_of_their_mean_size": 5.6}}}, {"quantity": "the adsorption energy, in eV", "methods_and_checks": [{"for": ["Sn", "V"], "about": "Plane-wave PAW DFT on slabs in the DFT code, with no zero-point terms. A learned potential proposed the structures, r²SCAN+rVV10 converged them, and any other method is a single point on those. This sort of step missed our check against measurements. Against 4 measured apparent activation energies, of silanes with silica's OH and of water with Al–CH₃, with zero-point terms added, r²SCAN+rVV10 was off by 0.27 eV on average (31% of their mean size), and too low in 2. On the same structures the error was 0.26 eV (30%) in HSE06-D3(BJ), 0.28 eV (33%) in rev-vdW-DF2, 0.48 eV (56%) in RPBE. Of 5 differences over 0.3 eV between those cases, r²SCAN+rVV10 had the right sign in 3, and was off by 0.45 eV (55%) on average. One reference was measured in supercritical CO₂, and one is our slope through two measured rates. No barrier of a metal precursor, or on a nitride, was checked. As a rough test of energies, one molecule's ligand exchanges in r²SCAN+rVV10 released this share of a whole cycle's measured heat, which includes the film's condensation: 72% for Al₂O₃. RPBE has no dispersion term, so can put a state that dispersion binds, as it does a large adsorbed molecule, far too high. The methods' agreement is therefore also counted without it. A value “on a cluster” is a hybrid's on the slab, corrected to the named method on a cluster that is cut from it, and so isn't independent of that hybrid's."}, {"for": ["Zr"], "about": "Plane-wave PAW DFT on slabs in the DFT code, with no zero-point terms. A learned potential proposed the structures, r²SCAN+rVV10 converged them, and any other method is a single point on those. This sort of step missed our check against measurements. Against 4 measured apparent activation energies, of silanes with silica's OH and of water with Al–CH₃, with zero-point terms added, r²SCAN+rVV10 was off by 0.27 eV on average (31% of their mean size), and too low in 2. On the same structures the error was 0.26 eV (30%) in HSE06-D3(BJ), 0.28 eV (33%) in rev-vdW-DF2, 0.48 eV (56%) in RPBE. Of 5 differences over 0.3 eV between those cases, r²SCAN+rVV10 had the right sign in 3, and was off by 0.45 eV (55%) on average. One reference was measured in supercritical CO₂, and one is our slope through two measured rates. No barrier of a metal precursor, or on a nitride, was checked. As a rough test of energies, one molecule's ligand exchanges in r²SCAN+rVV10 released this share of a whole cycle's measured heat, which includes the film's condensation: 72% for Al₂O₃. RPBE has no dispersion term, so can put a state that dispersion binds, as it does a large adsorbed molecule, far too high. The methods' agreement is therefore also counted without it."}], "members": [{"member": "Sn", "r²SCAN+rVV10": -1.25, "CCSD(T) on a cluster": -1.14, "HSE06-D3(BJ)": -1.19, "rev-vdW-DF2": -1.18, "RPBE": -0.61, "ωB97M-V": -1.13}, {"member": "V", "note": "Its value was withheld."}, {"member": "Zr", "note": "Its own record lists a doubt. It counts from a metastable form of the surface, which other members may not.", "r²SCAN+rVV10": -1.36, "HSE06-D3(BJ)": -1.13, "rev-vdW-DF2": -1.12, "RPBE": -0.13, "ωB97M-V": -1.32}], "agreement": {"margin": 0.03, "all methods but CCSD(T) on a cluster and RPBE": {"on_each_member's_sign": {"agree": 2, "disagree": 0}, "on_each_pair's_order": {"agree": 0, "disagree": 1}}, "all methods": {"on_each_member's_sign": {"agree": 2, "disagree": 0}, "on_each_pair's_order": {"agree": 0, "disagree": 1}}, "HSE06-D3(BJ) against r²SCAN+rVV10": {"on_each_member's_sign": {"agree": 2, "disagree": 0}, "on_each_pair's_order": {"agree": 0, "disagree": 1}, "mean_difference": 0.145, "mean_absolute_difference_as_percent_of_the_mean_size": 11.1, "mean_absolute_difference_in_changes_between_members_as_percent_of_their_mean_size": 154.5}, "rev-vdW-DF2 against r²SCAN+rVV10": {"on_each_member's_sign": {"agree": 2, "disagree": 0}, "on_each_pair's_order": {"agree": 0, "disagree": 1}, "mean_difference": 0.155, "mean_absolute_difference_as_percent_of_the_mean_size": 11.9, "mean_absolute_difference_in_changes_between_members_as_percent_of_their_mean_size": 154.5}, "ωB97M-V against r²SCAN+rVV10": {"on_each_member's_sign": {"agree": 2, "disagree": 0}, "on_each_pair's_order": {"agree": 1, "disagree": 0}, "mean_difference": 0.08, "mean_absolute_difference_as_percent_of_the_mean_size": 6.1, "mean_absolute_difference_in_changes_between_members_as_percent_of_their_mean_size": 72.7}, "RPBE against r²SCAN+rVV10": {"on_each_member's_sign": {"agree": 2, "disagree": 0}, "on_each_pair's_order": {"agree": 0, "disagree": 1}, "mean_difference": 0.935, "mean_absolute_difference_as_percent_of_the_mean_size": 71.6, "mean_absolute_difference_in_changes_between_members_as_percent_of_their_mean_size": 536.4}}}, {"quantity": "the reaction energy, in eV", "methods_and_checks": [{"for": ["Sn", "V"], "about": "Plane-wave PAW DFT on slabs in the DFT code, with no zero-point terms. A learned potential proposed the structures, r²SCAN+rVV10 converged them, and any other method is a single point on those. This sort of step missed our check against measurements. Against 4 measured apparent activation energies, of silanes with silica's OH and of water with Al–CH₃, with zero-point terms added, r²SCAN+rVV10 was off by 0.27 eV on average (31% of their mean size), and too low in 2. On the same structures the error was 0.26 eV (30%) in HSE06-D3(BJ), 0.28 eV (33%) in rev-vdW-DF2, 0.48 eV (56%) in RPBE. Of 5 differences over 0.3 eV between those cases, r²SCAN+rVV10 had the right sign in 3, and was off by 0.45 eV (55%) on average. One reference was measured in supercritical CO₂, and one is our slope through two measured rates. No barrier of a metal precursor, or on a nitride, was checked. As a rough test of energies, one molecule's ligand exchanges in r²SCAN+rVV10 released this share of a whole cycle's measured heat, which includes the film's condensation: 72% for Al₂O₃. RPBE has no dispersion term, so can put a state that dispersion binds, as it does a large adsorbed molecule, far too high. The methods' agreement is therefore also counted without it. A value “on a cluster” is a hybrid's on the slab, corrected to the named method on a cluster that is cut from it, and so isn't independent of that hybrid's."}, {"for": ["Zr"], "about": "Plane-wave PAW DFT on slabs in the DFT code, with no zero-point terms. A learned potential proposed the structures, r²SCAN+rVV10 converged them, and any other method is a single point on those. This sort of step missed our check against measurements. Against 4 measured apparent activation energies, of silanes with silica's OH and of water with Al–CH₃, with zero-point terms added, r²SCAN+rVV10 was off by 0.27 eV on average (31% of their mean size), and too low in 2. On the same structures the error was 0.26 eV (30%) in HSE06-D3(BJ), 0.28 eV (33%) in rev-vdW-DF2, 0.48 eV (56%) in RPBE. Of 5 differences over 0.3 eV between those cases, r²SCAN+rVV10 had the right sign in 3, and was off by 0.45 eV (55%) on average. One reference was measured in supercritical CO₂, and one is our slope through two measured rates. No barrier of a metal precursor, or on a nitride, was checked. As a rough test of energies, one molecule's ligand exchanges in r²SCAN+rVV10 released this share of a whole cycle's measured heat, which includes the film's condensation: 72% for Al₂O₃. RPBE has no dispersion term, so can put a state that dispersion binds, as it does a large adsorbed molecule, far too high. The methods' agreement is therefore also counted without it."}], "members": [{"member": "Sn", "r²SCAN+rVV10": -0.32, "HSE06-D3(BJ)": -0.24, "rev-vdW-DF2": -0.25, "RPBE": -0.59, "ωB97M-V": -0.29}, {"member": "V", "note": "Its own record lists a doubt. Its path was built on a form of the surface that lies above the prepared one, by 0.26 eV in r²SCAN+rVV10.", "r²SCAN+rVV10": -0.38, "HSE06-D3(BJ)": -0.35, "rev-vdW-DF2": -0.32, "RPBE": -0.74, "ωB97M-V": -0.39}, {"member": "Zr", "note": "Its own record lists a doubt. It counts from a metastable form of the surface, which other members may not.", "r²SCAN+rVV10": -0.6, "HSE06-D3(BJ)": -0.55, "rev-vdW-DF2": -0.56, "RPBE": -0.9, "ωB97M-V": -0.62}], "agreement": {"margin": 0.03, "all methods but RPBE": {"on_each_member's_sign": {"agree": 3, "disagree": 0}, "on_each_pair's_order": {"agree": 3, "disagree": 0}}, "all methods": {"on_each_member's_sign": {"agree": 3, "disagree": 0}, "on_each_pair's_order": {"agree": 3, "disagree": 0}}, "HSE06-D3(BJ) against r²SCAN+rVV10": {"on_each_member's_sign": {"agree": 3, "disagree": 0}, "on_each_pair's_order": {"agree": 3, "disagree": 0}, "mean_difference": 0.0533, "mean_absolute_difference_as_percent_of_the_mean_size": 12.3, "mean_absolute_difference_in_changes_between_members_as_percent_of_their_mean_size": 17.9}, "rev-vdW-DF2 against r²SCAN+rVV10": {"on_each_member's_sign": {"agree": 3, "disagree": 0}, "on_each_pair's_order": {"agree": 3, "disagree": 0}, "mean_difference": 0.0567, "mean_absolute_difference_as_percent_of_the_mean_size": 13.1, "mean_absolute_difference_in_changes_between_members_as_percent_of_their_mean_size": 10.7}, "ωB97M-V against r²SCAN+rVV10": {"on_each_member's_sign": {"agree": 3, "disagree": 0}, "on_each_pair's_order": {"agree": 3, "disagree": 0}, "mean_difference": 0.0, "mean_absolute_difference_as_percent_of_the_mean_size": 4.6, "mean_absolute_difference_in_changes_between_members_as_percent_of_their_mean_size": 17.9}, "RPBE against r²SCAN+rVV10": {"on_each_member's_sign": {"agree": 3, "disagree": 0}, "on_each_pair's_order": {"agree": 3, "disagree": 0}, "mean_difference": -0.31, "mean_absolute_difference_as_percent_of_the_mean_size": 71.5, "mean_absolute_difference_in_changes_between_members_as_percent_of_their_mean_size": 32.1}}}]}